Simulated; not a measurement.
{"series": "Capture at the levels of Br_O in α-quartz SiO₂", "what_changes": "the charge", "about": "These values are gathered from the members' own records, and the series may have further members that aren't given here. A pair of members is compared in the methods that have both. The methods disagree on it if two put it in opposite orders, each by more than any stated margin, and it's otherwise too close to tell if one is within that margin. Signs are counted likewise. A percentage is null where the mean size is within the margin. Agreement between methods doesn't show that they're right.", "quantities": [{"quantity": "the level above the valence band, in eV", "methods_and_checks": ["DFT, in supercells of 120 to 224 sites, with the screened hybrid HSE06, r²SCAN with 1/ε∞ of exact exchange (DD-r²SCAN), the middle-range hybrid HISS and plain r²SCAN. Each has its own band edges and its own curves, along the line between the two charges' minima. A small v is a vacancy. HSE06's levels passed their lab check, missing 55 measured ones, mostly in Si, Ge and GaN, by 0.13 eV on average (10% of the gap), while HISS's and r²SCAN's failed it. HSE06's differences within a host missed by 0.14 eV, nearly their own mean size, its only three in oxides were about 0.4 eV too shallow, and no gate oxide or silicon nitride was checked."], "members": [{"member": "(+1/0)", "note": "Its own record has further notes.", "HSE06": 5.53, "DD-r²SCAN": 7.16, "HISS": 6.27, "r²SCAN": 4.57}, {"member": "(0/-1)", "note": "Its own record has further notes.", "HSE06": 5.69, "DD-r²SCAN": 7.71, "HISS": 6.6, "r²SCAN": 4.91}], "agreement": {"margin": 0.03, "all methods": {"on_each_member's_sign": {"agree": 2, "disagree": 0}, "on_each_pair's_order": {"disagree": 0}}, "DD-r²SCAN against HSE06": {"on_each_member's_sign": {"agree": 2, "disagree": 0}, "on_each_pair's_order": {"disagree": 0}, "mean_difference": 1.82, "mean_absolute_difference_as_percent_of_the_mean_size": 32.5, "mean_absolute_difference_in_changes_between_members_as_percent_of_their_mean_size": 243.7}, "HISS against HSE06": {"on_each_member's_sign": {"agree": 2, "disagree": 0}, "on_each_pair's_order": {"disagree": 0}, "mean_difference": 0.825, "mean_absolute_difference_as_percent_of_the_mean_size": 14.7, "mean_absolute_difference_in_changes_between_members_as_percent_of_their_mean_size": 106.2}, "r²SCAN against HSE06": {"on_each_member's_sign": {"agree": 2, "disagree": 0}, "on_each_pair's_order": {"disagree": 0}, "mean_difference": -0.87, "mean_absolute_difference_as_percent_of_the_mean_size": 15.5, "mean_absolute_difference_in_changes_between_members_as_percent_of_their_mean_size": 112.5}}}, {"quantity": "the mean of the two charges' relaxation energies, in eV", "methods_and_checks": ["DFT, in supercells of 120 to 224 sites, with the screened hybrid HSE06, r²SCAN with 1/ε∞ of exact exchange (DD-r²SCAN), the middle-range hybrid HISS and plain r²SCAN. Each has its own band edges and its own curves, along the line between the two charges' minima. A small v is a vacancy. These missed their lab check: 20 in HSE06, mostly in GaN, were too large by 0.17 eV on average (53% of their mean), as an offset and not a factor, though changes within a host were good to 28%."], "members": [{"member": "(+1/0)", "note": "Its own record has further notes. HSE06's, DD-r²SCAN's, HISS's and r²SCAN's rest on an extended curve.", "DD-r²SCAN": 3.64, "HISS": 3.81}, {"member": "(0/-1)", "note": "Its own record has further notes.", "HSE06": 2.23, "HISS": 2.41, "r²SCAN": 2.13}]}, {"quantity": "the classical barrier to capturing an electron, in eV, where the level is in the gap and the curves give one under 2.5", "methods_and_checks": ["DFT, in supercells of 120 to 224 sites, with the screened hybrid HSE06, r²SCAN with 1/ε∞ of exact exchange (DD-r²SCAN), the middle-range hybrid HISS and plain r²SCAN. Each has its own band edges and its own curves, along the line between the two charges' minima. A small v is a vacancy. These missed their lab check: half of 16 in HSE06 were 0.12 to 2.3 eV where the measured activation energy is under 0.09, so a high one doesn't show that the real capture is slow."], "members": [{"member": "(+1/0)", "note": "Its own record has further notes. HSE06's, DD-r²SCAN's, HISS's and r²SCAN's rest on an extended curve.", "DD-r²SCAN": 0.04}, {"member": "(0/-1)", "note": "Its own record has further notes.", "HSE06": 0.03, "HISS": 0.06, "r²SCAN": 0.0}]}, {"quantity": "the classical barrier to capturing a hole, in eV, where the level is in the gap and the curves give one under 2.5", "methods_and_checks": ["DFT, in supercells of 120 to 224 sites, with the screened hybrid HSE06, r²SCAN with 1/ε∞ of exact exchange (DD-r²SCAN), the middle-range hybrid HISS and plain r²SCAN. Each has its own band edges and its own curves, along the line between the two charges' minima. A small v is a vacancy. These missed their lab check: half of 16 in HSE06 were 0.12 to 2.3 eV where the measured activation energy is under 0.09, so a high one doesn't show that the real capture is slow."], "members": [{"member": "(+1/0)", "note": "Its own record has further notes."}, {"member": "(0/-1)", "note": "Its own record has further notes. HSE06's rests on an extended curve."}]}]}